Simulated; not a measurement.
{"series": "the step X• + H₂ → X–H + H (X is the site's own atom), at the dangling bonds in a stack of SiO₂ on Si(110)", "what_changes": "the site", "about": "These values are gathered from the members' own records, and the series may have further members that aren't given here. A pair of members is compared in the methods that have both. The methods disagree on it if two put it in opposite orders, each by more than any stated margin, and it's otherwise too close to tell if one is within that margin. Signs are counted likewise. A percentage is null where the mean size is within the margin. Agreement between methods doesn't show that they're right.", "quantities": [{"quantity": "the barrier from the start, in eV", "methods_and_checks": ["Plane-wave PAW DFT, with waves that fade out about a cutoff of 510 eV and end at 561, the one k-point (¼, ¼, ¼) and 0.01 eV of Gaussian smearing. A learned potential proposed each route, and r²SCAN and HSE06 each relaxed its ends and its elastic band, unless a member's note says otherwise. The other hybrids are single points on HSE06's path, and the other functionals on r²SCAN's. Each member has its own lowest route, so the partner atoms can differ, as well as what the series changes. A route has a start and an end. Each is this route's own local minimum, with the reactants or the products side by side, and their lowest form can lie well under it. A site alone was relaxed once from the clean stack's structure, with no search for lower forms. Against 10 measured activation energies of H₂'s reaction with dangling bonds and of the H's loss, with zero-point terms, HSE06 was 0.35 eV off on average (16% of their size). That missed our marks, but beat predicting no change between like cases. The others' mean misses were: HISS 0.36 eV (17%), r²SCAN 0.39 eV (18%). At the Si and Ge of a channel, its barriers counted from H₂ in the gas were on average 0.33 eV too low (21%), and its energies to free an H atom 0.48 eV too high (18%). Some of the measured barriers count from H₂ dissolved in the oxide, which could move that first error by 0.1 eV (6%) either way. Those are all in Si, SiGe, SiC or SiO₂, and no other material's, passivant's or step's energy was checked."], "members": [{"member": "a dangling bond on Si, backed by three O, at H127, 4.3 Å into the amorphous SiO₂ from interface 2, Si(110) under SiO₂", "note": "In r²SCAN another route's start, with the reactants placed otherwise, lies 0.15 eV under this one's, so the barrier from there is that much higher. In r²SCAN another route's end, with the products placed otherwise, lies 0.07 eV under this one's, so the barrier from there is that much higher.", "HSE06": 0.22, "HISS": 0.24, "LC-ωPBE": 0.27, "r²SCAN": 0.22, "r²SCAN+rVV10": 0.22, "RPBE": 0.28}, {"member": "a dangling bond on Si, backed by three Si (a centre of the Pb family), at H121, 0.9 Å into the Si from interface 1, Si(110) under SiO₂", "note": "In HSE06 and r²SCAN the H that is given off ends bonded to Si112, and not as a free atom.", "HSE06": 0.97, "HISS": 0.94, "LC-ωPBE": 0.87, "r²SCAN": 0.98, "r²SCAN+rVV10": 0.97, "RPBE": 1.08}, {"member": "a dangling bond on Si, backed by three Si (a centre of the Pb family), at H124, 0.7 Å into the Si from interface 2, Si(110) under SiO₂", "note": "In HSE06 the step between the relaxed ends differs from its name, as Si8–Si19 also breaks. In HSE06 the H that is given off ends bonded to Si8, and not as a free atom. In r²SCAN the H that is given off ends bonded to Si8 and Si19, and not as a free atom. The two paths differ in whether Si19–H233 changes, so some of the functionals' spread may come from that.", "HSE06": 0.96, "HISS": 1.07, "LC-ωPBE": 1.06, "r²SCAN": 1.0, "r²SCAN+rVV10": 1.0, "RPBE": 0.9}, {"member": "a dangling bond on Si, backed by three Si (a centre of the Pb family), at H125, 0.8 Å into the Si from interface 2, Si(110) under SiO₂", "note": "In HSE06 and r²SCAN the H that is given off ends bonded to Si7, and not as a free atom.", "HSE06": 1.01, "HISS": 1.19, "LC-ωPBE": 1.27, "r²SCAN": 0.98, "r²SCAN+rVV10": 1.0, "RPBE": 0.9}, {"member": "a dangling bond on Si, backed by two O and one Si, at H123, 1.4 Å into the amorphous SiO₂ from interface 1, Si(110) under SiO₂", "note": "In HSE06 and r²SCAN the H that is given off ends bonded to Si113, and not as a free atom.", "HSE06": 0.84, "HISS": 0.81, "LC-ωPBE": 0.78, "r²SCAN": 0.82, "r²SCAN+rVV10": 0.83, "RPBE": 1.02}], "agreement": {"margin": 0.05, "all methods": {"on_each_member's_sign": {"agree": 5, "disagree": 0}, "on_each_pair's_order": {"agree": 5, "disagree": 4, "too_close_to_tell": 1}}, "HISS against HSE06": {"on_each_member's_sign": {"agree": 5, "disagree": 0}, "on_each_pair's_order": {"agree": 7, "disagree": 0, "too_close_to_tell": 3}, "mean_difference": 0.05, "mean_absolute_difference_as_percent_of_the_mean_size": 9.2, "mean_absolute_difference_in_changes_between_members_as_percent_of_their_mean_size": 32.7}, "LC-ωPBE against HSE06": {"on_each_member's_sign": {"agree": 5, "disagree": 0}, "on_each_pair's_order": {"agree": 7, "disagree": 0, "too_close_to_tell": 3}, "mean_difference": 0.05, "mean_absolute_difference_as_percent_of_the_mean_size": 14.3, "mean_absolute_difference_in_changes_between_members_as_percent_of_their_mean_size": 51.5}, "r²SCAN against HSE06": {"on_each_member's_sign": {"agree": 5, "disagree": 0}, "on_each_pair's_order": {"agree": 7, "disagree": 0, "too_close_to_tell": 3}, "mean_difference": 0.0, "mean_absolute_difference_as_percent_of_the_mean_size": 2.5, "mean_absolute_difference_in_changes_between_members_as_percent_of_their_mean_size": 9.9}, "r²SCAN+rVV10 against HSE06": {"on_each_member's_sign": {"agree": 5, "disagree": 0}, "on_each_pair's_order": {"agree": 7, "disagree": 0, "too_close_to_tell": 3}, "mean_difference": 0.004, "mean_absolute_difference_as_percent_of_the_mean_size": 1.5, "mean_absolute_difference_in_changes_between_members_as_percent_of_their_mean_size": 6.4}, "RPBE against HSE06": {"on_each_member's_sign": {"agree": 5, "disagree": 0}, "on_each_pair's_order": {"agree": 5, "disagree": 2, "too_close_to_tell": 3}, "mean_difference": 0.036, "mean_absolute_difference_as_percent_of_the_mean_size": 13.0, "mean_absolute_difference_in_changes_between_members_as_percent_of_their_mean_size": 43.9}}}, {"quantity": "the reverse barrier, in eV", "methods_and_checks": ["Plane-wave PAW DFT, with waves that fade out about a cutoff of 510 eV and end at 561, the one k-point (¼, ¼, ¼) and 0.01 eV of Gaussian smearing. A learned potential proposed each route, and r²SCAN and HSE06 each relaxed its ends and its elastic band, unless a member's note says otherwise. The other hybrids are single points on HSE06's path, and the other functionals on r²SCAN's. Each member has its own lowest route, so the partner atoms can differ, as well as what the series changes. A route has a start and an end. Each is this route's own local minimum, with the reactants or the products side by side, and their lowest form can lie well under it. A site alone was relaxed once from the clean stack's structure, with no search for lower forms. Against 10 measured activation energies of H₂'s reaction with dangling bonds and of the H's loss, with zero-point terms, HSE06 was 0.35 eV off on average (16% of their size). That missed our marks, but beat predicting no change between like cases. The others' mean misses were: HISS 0.36 eV (17%), r²SCAN 0.39 eV (18%). At the Si and Ge of a channel, its barriers counted from H₂ in the gas were on average 0.33 eV too low (21%), and its energies to free an H atom 0.48 eV too high (18%). Some of the measured barriers count from H₂ dissolved in the oxide, which could move that first error by 0.1 eV (6%) either way. Those are all in Si, SiGe, SiC or SiO₂, and no other material's, passivant's or step's energy was checked."], "members": [{"member": "a dangling bond on Si, backed by three O, at H127, 4.3 Å into the amorphous SiO₂ from interface 2, Si(110) under SiO₂", "note": "In r²SCAN another route's start, with the reactants placed otherwise, lies 0.15 eV under this one's, so the barrier from there is that much higher. In r²SCAN another route's end, with the products placed otherwise, lies 0.07 eV under this one's, so the barrier from there is that much higher.", "HSE06": 0.07, "HISS": 0.15, "LC-ωPBE": 0.17, "r²SCAN": 0.05, "r²SCAN+rVV10": 0.05, "RPBE": 0.0}, {"member": "a dangling bond on Si, backed by three Si (a centre of the Pb family), at H121, 0.9 Å into the Si from interface 1, Si(110) under SiO₂", "note": "In HSE06 and r²SCAN the H that is given off ends bonded to Si112, and not as a free atom.", "HSE06": 0.88, "HISS": 0.82, "LC-ωPBE": 0.83, "r²SCAN": 0.88, "r²SCAN+rVV10": 0.86, "RPBE": 0.97}, {"member": "a dangling bond on Si, backed by three Si (a centre of the Pb family), at H124, 0.7 Å into the Si from interface 2, Si(110) under SiO₂", "note": "In HSE06 the step between the relaxed ends differs from its name, as Si8–Si19 also breaks. In HSE06 the H that is given off ends bonded to Si8, and not as a free atom. In r²SCAN the H that is given off ends bonded to Si8 and Si19, and not as a free atom. The two paths differ in whether Si19–H233 changes, so some of the functionals' spread may come from that.", "HSE06": 0.61, "HISS": 0.64, "LC-ωPBE": 0.53, "r²SCAN": 0.65, "r²SCAN+rVV10": 0.65, "RPBE": 0.69}, {"member": "a dangling bond on Si, backed by three Si (a centre of the Pb family), at H125, 0.8 Å into the Si from interface 2, Si(110) under SiO₂", "note": "In HSE06 and r²SCAN the H that is given off ends bonded to Si7, and not as a free atom.", "HSE06": 0.35, "HISS": 0.44, "LC-ωPBE": 0.51, "r²SCAN": 0.31, "r²SCAN+rVV10": 0.3, "RPBE": 0.26}, {"member": "a dangling bond on Si, backed by two O and one Si, at H123, 1.4 Å into the amorphous SiO₂ from interface 1, Si(110) under SiO₂", "note": "In HSE06 and r²SCAN the H that is given off ends bonded to Si113, and not as a free atom.", "HSE06": 0.82, "HISS": 0.74, "LC-ωPBE": 0.65, "r²SCAN": 0.78, "r²SCAN+rVV10": 0.76, "RPBE": 0.94}], "agreement": {"margin": 0.05, "all methods": {"on_each_member's_sign": {"agree": 4, "disagree": 0, "too_close_to_tell": 1}, "on_each_pair's_order": {"agree": 8, "disagree": 0, "too_close_to_tell": 2}}, "HISS against HSE06": {"on_each_member's_sign": {"agree": 5, "disagree": 0}, "on_each_pair's_order": {"agree": 10, "disagree": 0}, "mean_difference": 0.012, "mean_absolute_difference_as_percent_of_the_mean_size": 12.5, "mean_absolute_difference_in_changes_between_members_as_percent_of_their_mean_size": 23.0}, "LC-ωPBE against HSE06": {"on_each_member's_sign": {"agree": 5, "disagree": 0}, "on_each_pair's_order": {"agree": 9, "disagree": 0, "too_close_to_tell": 1}, "mean_difference": -0.008, "mean_absolute_difference_as_percent_of_the_mean_size": 20.5, "mean_absolute_difference_in_changes_between_members_as_percent_of_their_mean_size": 40.2}, "r²SCAN against HSE06": {"on_each_member's_sign": {"agree": 4, "disagree": 0, "too_close_to_tell": 1}, "on_each_pair's_order": {"agree": 10, "disagree": 0}, "mean_difference": -0.012, "mean_absolute_difference_as_percent_of_the_mean_size": 5.1, "mean_absolute_difference_in_changes_between_members_as_percent_of_their_mean_size": 9.6}, "r²SCAN+rVV10 against HSE06": {"on_each_member's_sign": {"agree": 4, "disagree": 0, "too_close_to_tell": 1}, "on_each_pair's_order": {"agree": 10, "disagree": 0}, "mean_difference": -0.022, "mean_absolute_difference_as_percent_of_the_mean_size": 7.0, "mean_absolute_difference_in_changes_between_members_as_percent_of_their_mean_size": 11.0}, "RPBE against HSE06": {"on_each_member's_sign": {"agree": 4, "disagree": 0, "too_close_to_tell": 1}, "on_each_pair's_order": {"agree": 9, "disagree": 0, "too_close_to_tell": 1}, "mean_difference": 0.026, "mean_absolute_difference_as_percent_of_the_mean_size": 16.5, "mean_absolute_difference_in_changes_between_members_as_percent_of_their_mean_size": 27.8}}}, {"quantity": "the reaction energy, in eV", "methods_and_checks": ["Plane-wave PAW DFT, with waves that fade out about a cutoff of 510 eV and end at 561, the one k-point (¼, ¼, ¼) and 0.01 eV of Gaussian smearing. A learned potential proposed each route, and r²SCAN and HSE06 each relaxed its ends and its elastic band, unless a member's note says otherwise. The other hybrids are single points on HSE06's path, and the other functionals on r²SCAN's. Each member has its own lowest route, so the partner atoms can differ, as well as what the series changes. A route has a start and an end. Each is this route's own local minimum, with the reactants or the products side by side, and their lowest form can lie well under it. A site alone was relaxed once from the clean stack's structure, with no search for lower forms. Against 10 measured activation energies of H₂'s reaction with dangling bonds and of the H's loss, with zero-point terms, HSE06 was 0.35 eV off on average (16% of their size). That missed our marks, but beat predicting no change between like cases. The others' mean misses were: HISS 0.36 eV (17%), r²SCAN 0.39 eV (18%). At the Si and Ge of a channel, its barriers counted from H₂ in the gas were on average 0.33 eV too low (21%), and its energies to free an H atom 0.48 eV too high (18%). Some of the measured barriers count from H₂ dissolved in the oxide, which could move that first error by 0.1 eV (6%) either way. Those are all in Si, SiGe, SiC or SiO₂, and no other material's, passivant's or step's energy was checked."], "members": [{"member": "a dangling bond on Si, backed by three O, at H127, 4.3 Å into the amorphous SiO₂ from interface 2, Si(110) under SiO₂", "note": "In r²SCAN another route's start, with the reactants placed otherwise, lies 0.15 eV under this one's, so the barrier from there is that much higher. In r²SCAN another route's end, with the products placed otherwise, lies 0.07 eV under this one's, so the barrier from there is that much higher.", "HSE06": 0.15, "HISS": 0.09, "LC-ωPBE": 0.1, "r²SCAN": 0.18, "r²SCAN+rVV10": 0.17, "RPBE": 0.28}, {"member": "a dangling bond on Si, backed by three Si (a centre of the Pb family), at H121, 0.9 Å into the Si from interface 1, Si(110) under SiO₂", "note": "In HSE06 and r²SCAN the H that is given off ends bonded to Si112, and not as a free atom.", "HSE06": 0.1, "HISS": 0.12, "LC-ωPBE": 0.04, "r²SCAN": 0.1, "r²SCAN+rVV10": 0.1, "RPBE": 0.12}, {"member": "a dangling bond on Si, backed by three Si (a centre of the Pb family), at H124, 0.7 Å into the Si from interface 2, Si(110) under SiO₂", "note": "In HSE06 the step between the relaxed ends differs from its name, as Si8–Si19 also breaks. In HSE06 the H that is given off ends bonded to Si8, and not as a free atom. In r²SCAN the H that is given off ends bonded to Si8 and Si19, and not as a free atom. The two paths differ in whether Si19–H233 changes, so some of the functionals' spread may come from that.", "HSE06": 0.35, "HISS": 0.44, "LC-ωPBE": 0.53, "r²SCAN": 0.34, "r²SCAN+rVV10": 0.35, "RPBE": 0.2}, {"member": "a dangling bond on Si, backed by three Si (a centre of the Pb family), at H125, 0.8 Å into the Si from interface 2, Si(110) under SiO₂", "note": "In HSE06 and r²SCAN the H that is given off ends bonded to Si7, and not as a free atom.", "HSE06": 0.66, "HISS": 0.75, "LC-ωPBE": 0.76, "r²SCAN": 0.67, "r²SCAN+rVV10": 0.7, "RPBE": 0.64}, {"member": "a dangling bond on Si, backed by two O and one Si, at H123, 1.4 Å into the amorphous SiO₂ from interface 1, Si(110) under SiO₂", "note": "In HSE06 and r²SCAN the H that is given off ends bonded to Si113, and not as a free atom.", "HSE06": 0.02, "HISS": 0.07, "LC-ωPBE": 0.13, "r²SCAN": 0.04, "r²SCAN+rVV10": 0.06, "RPBE": 0.08}], "agreement": {"margin": 0.05, "all methods": {"on_each_member's_sign": {"agree": 3, "disagree": 0, "too_close_to_tell": 2}, "on_each_pair's_order": {"agree": 6, "disagree": 2, "too_close_to_tell": 2}}, "HISS against HSE06": {"on_each_member's_sign": {"agree": 4, "disagree": 0, "too_close_to_tell": 1}, "on_each_pair's_order": {"agree": 7, "disagree": 0, "too_close_to_tell": 3}, "mean_difference": 0.038, "mean_absolute_difference_as_percent_of_the_mean_size": 24.2, "mean_absolute_difference_in_changes_between_members_as_percent_of_their_mean_size": 24.2}, "LC-ωPBE against HSE06": {"on_each_member's_sign": {"agree": 3, "disagree": 0, "too_close_to_tell": 2}, "on_each_pair's_order": {"agree": 7, "disagree": 1, "too_close_to_tell": 2}, "mean_difference": 0.056, "mean_absolute_difference_as_percent_of_the_mean_size": 39.1, "mean_absolute_difference_in_changes_between_members_as_percent_of_their_mean_size": 41.8}, "r²SCAN against HSE06": {"on_each_member's_sign": {"agree": 4, "disagree": 0, "too_close_to_tell": 1}, "on_each_pair's_order": {"agree": 9, "disagree": 0, "too_close_to_tell": 1}, "mean_difference": 0.01, "mean_absolute_difference_as_percent_of_the_mean_size": 5.5, "mean_absolute_difference_in_changes_between_members_as_percent_of_their_mean_size": 6.5}, "r²SCAN+rVV10 against HSE06": {"on_each_member's_sign": {"agree": 4, "disagree": 0, "too_close_to_tell": 1}, "on_each_pair's_order": {"agree": 8, "disagree": 0, "too_close_to_tell": 2}, "mean_difference": 0.02, "mean_absolute_difference_as_percent_of_the_mean_size": 7.8, "mean_absolute_difference_in_changes_between_members_as_percent_of_their_mean_size": 7.8}, "RPBE against HSE06": {"on_each_member's_sign": {"agree": 4, "disagree": 0, "too_close_to_tell": 1}, "on_each_pair's_order": {"agree": 7, "disagree": 1, "too_close_to_tell": 2}, "mean_difference": 0.008, "mean_absolute_difference_as_percent_of_the_mean_size": 29.7, "mean_absolute_difference_in_changes_between_members_as_percent_of_their_mean_size": 41.8}}}, {"quantity": "the top's height over the separated reactants, with the site neutral, any molecule in the gas and any carrier at the band edge of Si, in eV", "methods_and_checks": ["Plane-wave PAW DFT, with waves that fade out about a cutoff of 510 eV and end at 561, the one k-point (¼, ¼, ¼) and 0.01 eV of Gaussian smearing. A learned potential proposed each route, and r²SCAN and HSE06 each relaxed its ends and its elastic band, unless a member's note says otherwise. The other hybrids are single points on HSE06's path, and the other functionals on r²SCAN's. Each member has its own lowest route, so the partner atoms can differ, as well as what the series changes. A route has a start and an end. Each is this route's own local minimum, with the reactants or the products side by side, and their lowest form can lie well under it. A site alone was relaxed once from the clean stack's structure, with no search for lower forms. Against 10 measured activation energies of H₂'s reaction with dangling bonds and of the H's loss, with zero-point terms, HSE06 was 0.35 eV off on average (16% of their size). That missed our marks, but beat predicting no change between like cases. The others' mean misses were: HISS 0.36 eV (17%), r²SCAN 0.39 eV (18%). At the Si and Ge of a channel, its barriers counted from H₂ in the gas were on average 0.33 eV too low (21%), and its energies to free an H atom 0.48 eV too high (18%). Some of the measured barriers count from H₂ dissolved in the oxide, which could move that first error by 0.1 eV (6%) either way. Those are all in Si, SiGe, SiC or SiO₂, and no other material's, passivant's or step's energy was checked."], "members": [{"member": "a dangling bond on Si, backed by three O, at H127, 4.3 Å into the amorphous SiO₂ from interface 2, Si(110) under SiO₂", "note": "In r²SCAN another route's start, with the reactants placed otherwise, lies 0.15 eV under this one's, so the barrier from there is that much higher. In r²SCAN another route's end, with the products placed otherwise, lies 0.07 eV under this one's, so the barrier from there is that much higher.", "HSE06": 0.59, "HISS": 0.58, "LC-ωPBE": 0.66, "r²SCAN": 0.53, "r²SCAN+rVV10": 0.44, "RPBE": 0.93}, {"member": "a dangling bond on Si, backed by three Si (a centre of the Pb family), at H121, 0.9 Å into the Si from interface 1, Si(110) under SiO₂", "note": "In HSE06 and r²SCAN the H that is given off ends bonded to Si112, and not as a free atom.", "HSE06": 1.28, "HISS": 1.21, "LC-ωPBE": 1.2, "r²SCAN": 1.22, "r²SCAN+rVV10": 1.11, "RPBE": 1.61}, {"member": "a dangling bond on Si, backed by three Si (a centre of the Pb family), at H124, 0.7 Å into the Si from interface 2, Si(110) under SiO₂", "note": "In HSE06 the step between the relaxed ends differs from its name, as Si8–Si19 also breaks. In HSE06 the H that is given off ends bonded to Si8, and not as a free atom. In r²SCAN the H that is given off ends bonded to Si8 and Si19, and not as a free atom. The two paths differ in whether Si19–H233 changes, so some of the functionals' spread may come from that.", "HSE06": 1.49, "HISS": 1.54, "LC-ωPBE": 1.57, "r²SCAN": 1.47, "r²SCAN+rVV10": 1.38, "RPBE": 1.76}, {"member": "a dangling bond on Si, backed by three Si (a centre of the Pb family), at H125, 0.8 Å into the Si from interface 2, Si(110) under SiO₂", "note": "In HSE06 and r²SCAN the H that is given off ends bonded to Si7, and not as a free atom.", "HSE06": 1.24, "HISS": 1.38, "LC-ωPBE": 1.51, "r²SCAN": 1.14, "r²SCAN+rVV10": 1.05, "RPBE": 1.36}, {"member": "a dangling bond on Si, backed by two O and one Si, at H123, 1.4 Å into the amorphous SiO₂ from interface 1, Si(110) under SiO₂", "note": "In HSE06 and r²SCAN the H that is given off ends bonded to Si113, and not as a free atom.", "HSE06": 1.0, "HISS": 0.93, "LC-ωPBE": 0.95, "r²SCAN": 0.91, "r²SCAN+rVV10": 0.82, "RPBE": 1.4}], "agreement": {"margin": 0.05, "all methods": {"on_each_member's_sign": {"agree": 5, "disagree": 0}, "on_each_pair's_order": {"agree": 8, "disagree": 1, "too_close_to_tell": 1}}, "HISS against HSE06": {"on_each_member's_sign": {"agree": 5, "disagree": 0}, "on_each_pair's_order": {"agree": 9, "disagree": 0, "too_close_to_tell": 1}, "mean_difference": 0.008, "mean_absolute_difference_as_percent_of_the_mean_size": 6.1, "mean_absolute_difference_in_changes_between_members_as_percent_of_their_mean_size": 26.0}, "LC-ωPBE against HSE06": {"on_each_member's_sign": {"agree": 5, "disagree": 0}, "on_each_pair's_order": {"agree": 9, "disagree": 0, "too_close_to_tell": 1}, "mean_difference": 0.058, "mean_absolute_difference_as_percent_of_the_mean_size": 9.8, "mean_absolute_difference_in_changes_between_members_as_percent_of_their_mean_size": 39.9}, "r²SCAN against HSE06": {"on_each_member's_sign": {"agree": 5, "disagree": 0}, "on_each_pair's_order": {"agree": 9, "disagree": 0, "too_close_to_tell": 1}, "mean_difference": -0.066, "mean_absolute_difference_as_percent_of_the_mean_size": 5.9, "mean_absolute_difference_in_changes_between_members_as_percent_of_their_mean_size": 9.1}, "r²SCAN+rVV10 against HSE06": {"on_each_member's_sign": {"agree": 5, "disagree": 0}, "on_each_pair's_order": {"agree": 9, "disagree": 0, "too_close_to_tell": 1}, "mean_difference": -0.16, "mean_absolute_difference_as_percent_of_the_mean_size": 14.3, "mean_absolute_difference_in_changes_between_members_as_percent_of_their_mean_size": 9.1}, "RPBE against HSE06": {"on_each_member's_sign": {"agree": 5, "disagree": 0}, "on_each_pair's_order": {"agree": 8, "disagree": 0, "too_close_to_tell": 2}, "mean_difference": 0.292, "mean_absolute_difference_as_percent_of_the_mean_size": 26.1, "mean_absolute_difference_in_changes_between_members_as_percent_of_their_mean_size": 30.3}}}, {"quantity": "the reaction energy between the separated reactants and products, in eV", "methods_and_checks": ["Plane-wave PAW DFT, with waves that fade out about a cutoff of 510 eV and end at 561, the one k-point (¼, ¼, ¼) and 0.01 eV of Gaussian smearing. A learned potential proposed each route, and r²SCAN and HSE06 each relaxed its ends and its elastic band, unless a member's note says otherwise. The other hybrids are single points on HSE06's path, and the other functionals on r²SCAN's. Each member has its own lowest route, so the partner atoms can differ, as well as what the series changes. A route has a start and an end. Each is this route's own local minimum, with the reactants or the products side by side, and their lowest form can lie well under it. A site alone was relaxed once from the clean stack's structure, with no search for lower forms. Against 10 measured activation energies of H₂'s reaction with dangling bonds and of the H's loss, with zero-point terms, HSE06 was 0.35 eV off on average (16% of their size). That missed our marks, but beat predicting no change between like cases. The others' mean misses were: HISS 0.36 eV (17%), r²SCAN 0.39 eV (18%). At the Si and Ge of a channel, its barriers counted from H₂ in the gas were on average 0.33 eV too low (21%), and its energies to free an H atom 0.48 eV too high (18%). Some of the measured barriers count from H₂ dissolved in the oxide, which could move that first error by 0.1 eV (6%) either way. Those are all in Si, SiGe, SiC or SiO₂, and no other material's, passivant's or step's energy was checked."], "members": [{"member": "a dangling bond on Si, backed by three O, at H127, 4.3 Å into the amorphous SiO₂ from interface 2, Si(110) under SiO₂", "note": "In r²SCAN another route's start, with the reactants placed otherwise, lies 0.15 eV under this one's, so the barrier from there is that much higher. In r²SCAN another route's end, with the products placed otherwise, lies 0.07 eV under this one's, so the barrier from there is that much higher.", "HSE06": 0.28, "HISS": 0.2, "LC-ωPBE": 0.25, "r²SCAN": 0.42, "r²SCAN+rVV10": 0.4, "RPBE": 0.53}, {"member": "a dangling bond on Si, backed by three Si (a centre of the Pb family), at H121, 0.9 Å into the Si from interface 1, Si(110) under SiO₂", "note": "In HSE06 and r²SCAN the H that is given off ends bonded to Si112, and not as a free atom.", "HSE06": 1.09, "HISS": 1.03, "LC-ωPBE": 0.96, "r²SCAN": 1.22, "r²SCAN+rVV10": 1.19, "RPBE": 1.3}, {"member": "a dangling bond on Si, backed by three Si (a centre of the Pb family), at H124, 0.7 Å into the Si from interface 2, Si(110) under SiO₂", "note": "In HSE06 the step between the relaxed ends differs from its name, as Si8–Si19 also breaks. In HSE06 the H that is given off ends bonded to Si8, and not as a free atom. In r²SCAN the H that is given off ends bonded to Si8 and Si19, and not as a free atom. The two paths differ in whether Si19–H233 changes, so some of the functionals' spread may come from that.", "HSE06": 1.17, "HISS": 1.1, "LC-ωPBE": 1.04, "r²SCAN": 1.29, "r²SCAN+rVV10": 1.26, "RPBE": 1.42}, {"member": "a dangling bond on Si, backed by three Si (a centre of the Pb family), at H125, 0.8 Å into the Si from interface 2, Si(110) under SiO₂", "note": "In HSE06 and r²SCAN the H that is given off ends bonded to Si7, and not as a free atom.", "HSE06": 1.23, "HISS": 1.15, "LC-ωPBE": 1.08, "r²SCAN": 1.34, "r²SCAN+rVV10": 1.31, "RPBE": 1.48}, {"member": "a dangling bond on Si, backed by two O and one Si, at H123, 1.4 Å into the amorphous SiO₂ from interface 1, Si(110) under SiO₂", "note": "In HSE06 and r²SCAN the H that is given off ends bonded to Si113, and not as a free atom.", "HSE06": 0.72, "HISS": 0.63, "LC-ωPBE": 0.62, "r²SCAN": 0.84, "r²SCAN+rVV10": 0.81, "RPBE": 0.98}], "agreement": {"margin": 0.05, "all methods": {"on_each_member's_sign": {"agree": 5, "disagree": 0}, "on_each_pair's_order": {"agree": 9, "disagree": 0, "too_close_to_tell": 1}}, "HISS against HSE06": {"on_each_member's_sign": {"agree": 5, "disagree": 0}, "on_each_pair's_order": {"agree": 9, "disagree": 0, "too_close_to_tell": 1}, "mean_difference": -0.076, "mean_absolute_difference_as_percent_of_the_mean_size": 8.5, "mean_absolute_difference_in_changes_between_members_as_percent_of_their_mean_size": 3.0}, "LC-ωPBE against HSE06": {"on_each_member's_sign": {"agree": 5, "disagree": 0}, "on_each_pair's_order": {"agree": 9, "disagree": 0, "too_close_to_tell": 1}, "mean_difference": -0.108, "mean_absolute_difference_as_percent_of_the_mean_size": 12.0, "mean_absolute_difference_in_changes_between_members_as_percent_of_their_mean_size": 11.5}, "r²SCAN against HSE06": {"on_each_member's_sign": {"agree": 5, "disagree": 0}, "on_each_pair's_order": {"agree": 9, "disagree": 0, "too_close_to_tell": 1}, "mean_difference": 0.124, "mean_absolute_difference_as_percent_of_the_mean_size": 13.8, "mean_absolute_difference_in_changes_between_members_as_percent_of_their_mean_size": 3.0}, "r²SCAN+rVV10 against HSE06": {"on_each_member's_sign": {"agree": 5, "disagree": 0}, "on_each_pair's_order": {"agree": 9, "disagree": 0, "too_close_to_tell": 1}, "mean_difference": 0.096, "mean_absolute_difference_as_percent_of_the_mean_size": 10.7, "mean_absolute_difference_in_changes_between_members_as_percent_of_their_mean_size": 3.8}, "RPBE against HSE06": {"on_each_member's_sign": {"agree": 5, "disagree": 0}, "on_each_pair's_order": {"agree": 10, "disagree": 0}, "mean_difference": 0.244, "mean_absolute_difference_as_percent_of_the_mean_size": 27.2, "mean_absolute_difference_in_changes_between_members_as_percent_of_their_mean_size": 4.3}}}]}